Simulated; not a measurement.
{"step": "Co(Me-amd)* → Co(CH3NC(CH3)NCH2)* + H*", "abbreviations": {"Me-amd": "N,N'-dimethylacetamidinate, C4H9N2"}, "face": "CoSi(100)", "about": "Part of a network of reactions for the thermal atomic layer deposition of CoSi on itself. The slab was cut from the crystal at rev-vdW-DF2's lattice (a = 4.419 Å), and is 7.5 Å thick, with its lowest 50% of atoms held and Co and Si outermost. In rev-vdW-DF2 it had the lowest surface energy, by only 1 to 3%, of 29 endings of 6 low-index faces that aren't polar, each in its smallest cell, at chemical potentials midway between those of the film's equilibria with its two neighbouring solids. In rev-vdW-DF2's tests of this slab with Cl, CO and an adatom, a finer k-mesh than the energies' moved an energy of adsorption by up to 0.008 eV (0.5%), a wider cell (where the site was the same) by 0.005 eV (0.3%), and more held layers by 0.01 eV (0.7%), where the percentages are of those energies' mean size. The clean slab has no moment in rev-vdW-DF2, but r²SCAN+rVV10 has a magnetic state that is 20 meV an atom lower, which isn't used.", "method": "Plane-wave PAW DFT in our DFT code. rev-vdW-DF2 made the structures and vibrations, from starts that learned potentials proposed, and r²SCAN+rVV10, optB88-vdW and RPBE are single points on those structures. optB88-vdW is close kin to rev-vdW-DF2, so their agreement shows little, and RPBE has no dispersion, so it binds large fragments too weakly. A star marks what is adsorbed. Each fragment is alone in its cell on a clean face, where a film that grows is crowded and rough. Energies are electronic, with no zero-point energy unless they say so. The slab is Co48Si48, with its lowest 48 atoms held, in a cell of 1.17 nm² by 25 Å, with a dipole correction. Its k-mesh is 2×2 shifted for structures and 3×3 for energies, which are extrapolated from a Gaussian smearing of 0.2 eV. Each energy had a search for lower electronic states. rev-vdW-DF2's also tested for a magnet, and the other methods have spin only where it found one. Wavenumbers are with the slab held still, so by the reduced mass the stretch of a bond to one of its atoms is too low, by up to about half where that atom is much the lighter. Reactants and products are each at their lowest found, and apart, from runs that aren't among those timed here. Atoms count as bonded within 1.22 times the sum of their covalent radii plus 0.1 Å, and hollows of different stacking aren't told apart.", "search": "The learned potential PET-MAD began 18 scans and 40 guesses with the bonds half made, and refined the lowest, which it also tried at 24 other places. Another learned potential climbed from 32 copies of the lowest tops. DFT tried 1 of the lowest paths, and a lower one may exist. Moves between sites and conformers are taken to be faster than the step. One calculator jumped between all these structures, which is the likely cause of any warning on its trajectory's energy.", "known_errors": ["Against 15 barriers of small molecules on Ru, Rh, Ir and NiAl, derived from measurements (three are those of functionals that match molecular beams, one of them RPBE), the mean absolute error was 0.41 eV (46% of the mean size) in rev-vdW-DF2, 0.50 (55%) in r²SCAN+rVV10, 0.35 (39%) in optB88-vdW and 0.16 (18%) in RPBE. On average rev-vdW-DF2 put the 7 from the gas 0.56 eV (77%) too low, the 5 splittings on the surface 0.29 eV (31%) too low and the 3 recombinations 0.28 eV (22%) too high. In rev-vdW-DF2, 29 differences between them of over 0.2 eV (0.87 on average) were 58% off, and 86% had the right sign. So rev-vdW-DF2 missed our pass mark (0.2 eV and 25%, with differences under 50% off and 85% right in sign). RPBE met it. Trends between faces are barely tested. No measured case had a halogen, a precursor or a large ligand, or was on Mo or a silicide.", "In all 26 whole reactions that were checked against tabulated enthalpies (of metal halides, carbonyls and RuO₄), all four methods put the way from the gaseous precursor to the film too far uphill, by a mean 1.6 to 1.9 eV a molecule (47% to 57% of the mean size). Their spread doesn't show this error, and how it's shared among the steps is unknown.", "A random 162 steps were searched again on PET-MAD alone, about three times as hard and from another seed. In rev-vdW-DF2 its top was over 0.1 eV lower (about 14% of a typical barrier) in 24, and that much higher in 11. Only 10 of the lower ones were converged saddles that lead to the products, and those were at most 0.5 eV lower.", "As a test of the program alone, VASP made r²SCAN+rVV10 single points on the same structures for 1099 steps of smaller fragments without spin. Its barriers differed from our DFT code's by a mean 0.004 eV (0.6% of their mean size), and by at most 0.03."], "outcome": "The top is a saddle that was converged on DFT's forces, with a negative curvature along its mode. DFT relaxations from its two sides gave the structures before and after it. Those could stop at 0.05 eV/Å, so either may be a shelf and no true minimum.", "top_above_the_reactants_eV": {"rev-vdW-DF2": 0.15, "r²SCAN+rVV10": 0.09, "optB88-vdW": 0.26, "RPBE": 0.34, "range": "0.25 eV, 119% of their mean size (0.17 eV without RPBE)"}, "reaction_energy_eV": {"rev-vdW-DF2": 0.53, "r²SCAN+rVV10": 0.46, "optB88-vdW": 0.58, "RPBE": 0.53, "range": "0.12 eV, 23% of their mean size (0.12 eV without RPBE)", "signs": "agree"}, "rates": {"about": "By transition-state theory, at kT/h over the highest in free energy of the top and the two sides, with no tunnelling, diffusion or count of equivalent paths. Where two fragments meet, a constant is per site, and is to be multiplied by both coverages. The adsorbate's atoms vibrate harmonically on a rigid slab, with imaginary modes and those under 50 cm⁻¹ raised to that, which understates the entropy of what is loosely bound.", "°C": [200, 300, 400], "forward": {"rev-vdW-DF2_zero_point_change_to_the_top_eV": -0.13, "rev-vdW-DF2_prefactor_over_the_top_at_300_°C_per_s": "2.7e+12", "log10_rate_constant_per_s": {"rev-vdW-DF2": [9.3, 10.1, 10.7], "r²SCAN+rVV10": [10.1, 10.8, 11.3], "optB88-vdW": [8.8, 9.7, 10.3], "RPBE": [9.4, 10.2, 10.8], "range": [1.3, 1.1, 1.0], "range_without_RPBE": [1.3, 1.1, 1.0]}}, "backward": "In every method its free energy only falls, so it's at the theory's ceiling of kT/h, about 1e13 per s."}, "in_rev-vdW-DF2": {"apart": {"Co(Me-amd)*": "Co to 3 Co and 2 Si; N to 1 Co; N to 1 Si", "Co(CH3NC(CH3)NCH2)*": "Co to 3 Co and 2 Si; C to 1 Si; N to 1 Co", "H*": "H to 1 Co and 1 Si"}, "along_the_path": {"before": {"eV_against_the_top_on_the_structures_mesh": -0.13, "parting_C2–H3_Å": 1.17, "bonded": "Co to 3 Co and 2 Si; N to 1 Co; N to 1 Si"}, "top": {"eV_against_the_top_on_the_structures_mesh": 0.0, "parting_C2–H3_Å": 1.48, "bonded": "Co to 3 Co and 2 Si; N to 1 Co; N to 1 Si"}, "after": {"eV_against_the_top_on_the_structures_mesh": -0.43, "parting_C2–H3_Å": 2.37, "bonded": "Co to 3 Co and 2 Si; H to 1 Co; N to 1 Co; N to 1 Si"}}, "at_the_top": {"bonds_to_the_slab_Å": {"Co1–Si(s)": [2.16, 2.22], "Co1–Co(s)": [2.51, 2.58, 2.6], "N6–Co(s)": [1.99], "N12–Si(s)": [1.88]}, "own_bonds_Å": {"Co1–C2": 2.0, "Co1–H3": 1.54, "Co1–N6": 1.99, "C2–N6": 1.44, "N6–C7": 1.37, "C7–C8": 1.5, "C7–N12": 1.33, "N12–C13": 1.47}, "bader_charge_e": -0.86, "bader_charges_e": {"Co1": -0.13, "C2": 0.22, "N6": -1.1, "C7": 0.96, "C8": 0.02, "N12": -1.37, "C13": 0.32}, "work_function_eV": {"clean": 4.79, "with_it": 3.47}, "d_band_centre_of_the_bonded_atoms_when_clean_eV": -1.15, "largest_move_of_a_slab_atom_Å": 0.24, "wavenumbers_cm-1": "773i 45 92 113 130 169 176 197 237 239 258 271 356 385 392 413 504 547 585 634 807 931 959 998 1039 1087 1120 1136 1152 1174 1341 1357 1373 1412 1420 1430 1442 1454 1488 1852 2919 2953 2982 2990 3000 3001 3056 3082", "structure_Å": "Co1 0.00 0.00 1.08; C2 0.44 -1.32 2.52; H3 1.26 -0.24 1.93; H4 0.44 -1.00 3.56; H5 1.16 -2.12 2.31; N6 -0.85 -1.58 1.93; C7 -2.00 -1.33 2.64; C8 -1.94 -1.11 4.12; H9 -1.41 -1.94 4.62; H10 -2.93 -1.02 4.56; H11 -1.39 -0.18 4.35; N12 -3.15 -1.35 1.98; C13 -4.43 -1.27 2.69; H14 -5.24 -1.46 1.96; H15 -4.60 -0.28 3.14; H16 -4.50 -2.05 3.46; Co(s) -1.57 0.26 -0.86; Si(s) 0.65 -0.72 -0.86; Si(s) 0.05 2.00 0.11; Co(s) 2.20 0.84 0.02; Co(s) -0.87 -2.23 0.06; Si(s) -3.07 -1.24 0.11"}}, "notes": ["In rev-vdW-DF2, r²SCAN+rVV10, optB88-vdW, RPBE the top lies below the reactants or the products, so the barrier is only the rise to the higher of those."], "doubts": ["Some of these results are doubtful; see the notes after them."], "notes_on_the_results": {"doubts": ["Co(Me-amd)* has a moment, but r²SCAN+rVV10 would make the whole slab a magnet. So that method ran without spin, and its energy includes rev-vdW-DF2's change with spin, of -0.04 eV."]}, "run_times": ["a search for a fragment's poses with the learned potential PET-MAD (112 atoms): 1,343 s on 16 vCPUs (Intel Xeon).", "a search for a step's saddles with the learned potential PET-MAD (112 atoms): 1,064 s on 16 vCPUs (AMD EPYC).", "rev-vdW-DF2 search for a saddle and its ends in our DFT code, with the learned potential PET-MAD choosing the steps (112 atoms): 382 s on 16 vCPUs (AMD EPYC).", "rev-vdW-DF2 relaxation of a slab in our DFT code (96 atoms): 26 s on 16 vCPUs (AMD EPYC).", "rev-vdW-DF2 single point on a slab in our DFT code, with a search for lower electronic states, 3 runs (96 to 112 atoms): 18 to 446 s each on 16 vCPUs (AMD EPYC).", "r²SCAN+rVV10 single point on a slab in our DFT code, with a search for lower electronic states, 2 runs (96 to 112 atoms): 173 to 392 s each on 16 vCPUs (AMD EPYC, Intel Xeon).", "optB88-vdW single point on a slab in our DFT code, with a search for lower electronic states, 2 runs (96 to 112 atoms): 42 to 82 s each on 16 vCPUs (AMD EPYC).", "RPBE single point on a slab in our DFT code, with a search for lower electronic states, 2 runs (96 to 112 atoms): 36 to 56 s each on 16 vCPUs (AMD EPYC).", "searches for saddles and their ends with a learned potential, and not DFT (112 atoms): 27 s on one shared H100.", "rev-vdW-DF2 force constants of an adsorbate by finite differences in our DFT code, 3 runs (112 atoms): 661 to 3,577 s each on 16 vCPUs (AMD EPYC, Intel Xeon)."]}